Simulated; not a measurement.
{"title": "The residual resistivity of Mo (bcc) with Si on sites of Mo, 3.0 for each 100 of all its sites", "composition, at.%": {"Mo": 97.0, "Si": 3.0}, "the perfect crystal": "Mo (bcc), Im-3m (229)", "series": ["The residual resistivity of Mo (bcc) with Si on sites of Mo", "The residual resistivity of Mo (bcc) with defects, about 3 for each 100 of all the crystal's sites", "The residual resistivity of metals with Si on sites of the host, about 3 for each 100 of all the crystal's sites"], "method": "The Kubo–Greenwood formula, summed by our own script on the levels and velocities of plane-wave PAW DFT in VASP 6.6.1, in r²SCAN, PBEsol and LDA, all on structures that PBEsol relaxed at 400 eV on 2×2×2 k-points. Each method has one self-consistent run on each cell, on 8 other inequivalent k-points, at 400 eV, with a Gaussian smearing of 0.1 eV and the PBE PAW datasets Si and Mo. The runs have no spin, and no moments were tried. A periodic cell conducts perfectly by itself, so each one's conductivity, as a mean over directions, was summed with an added scattering rate η of 0.1 to 0.5 eV (a Lorentzian's half width), and fitted to 1/(ρ + aη) + cη. The result is the cells' mean ρ, and the extrapolation is our own. The atoms are at rest, so it leaves out phonons, as well as grain boundaries, surfaces, spin–orbit coupling and localisation beyond the cell.", "structures found by": "Three supercells of different shapes each had 200 Mo sites. In each, 6 random Mo atoms were replaced by Si. Each cell was shaken and relaxed on the learned potential PET-MAD, and PBEsol then relaxed its atoms and its cell. The disorder is frozen in, and wasn't annealed. We didn't calculate whether the crystal would hold so much, or would hold it in this form, so a real film may instead have other defects, clusters or a second phase.", "our tests": "We compared about 680 of our results with about 3 defects for each 100 sites, in PBEsol, with the dilute limit by another method and program, which they needn't match exactly. In hosts with ample carriers, about 530 defects with no spin gave a median of 0.99 times that limit, with four fifths between 0.78 and 1.22 times, and all between 0.3 and 2.5. Another 70 weak scatterers, whose limit is under 5 µΩ·cm, gave 0.8 to 2.3 times, and 34 that were run with spin 0.2 to 1.9. In semimetals and other hosts with few carriers, 46 gave 0.1 to 3.3 times. That leaves out the cases that we call unresolved and ten whose guests lay in another place, and no larger amount was compared. The functionals share these errors, so their spread is no bound on them.", "lab check": "This method narrowly passed its lab check on crystals. r²SCAN (or PBEsol, for three with moments) was off by a factor of 1.32 on average, where our limit for passing is 1.35, against the measured residual resistivities of 21 crystals with 2 to 26% of vacancies or solutes. It gave 0.6 to 1.3 times the measured value, but 3.5 times for one nitride whose perfect crystal is unstable. It put in the right order all ten pairs that differ only in amount, and whose measured values differ by over 20%. None had interstitials or exchanged atoms, and none was of NiAl, TiN, Ru, Mo, Rh or Ir.", "results": {"r²SCAN": {"the residual resistivity, in µΩ·cm": 20.2, "the same from each cell alone, µΩ·cm": [22.5, 18.4, 19.7], "the same from η of 0.2 to 0.6 eV, µΩ·cm": 22.0, "the same for the perfect crystal, which should give zero, µΩ·cm": 0.1, "states at the Fermi level, per eV and atom": 0.51, "the perfect crystal's states there": 0.52}, "PBEsol": {"the residual resistivity, in µΩ·cm": 19.5, "the same from each cell alone, µΩ·cm": [22.4, 17.5, 18.5], "the same from η of 0.2 to 0.6 eV, µΩ·cm": 21.2, "the same for the perfect crystal, which should give zero, µΩ·cm": 0.1, "states at the Fermi level, per eV and atom": 0.56, "the perfect crystal's states there": 0.57}, "LDA": {"the residual resistivity, in µΩ·cm": 19.2, "the same from each cell alone, µΩ·cm": [22.2, 17.1, 18.4], "the same from η of 0.2 to 0.6 eV, µΩ·cm": 20.9, "the same for the perfect crystal, which should give zero, µΩ·cm": 0.1, "states at the Fermi level, per eV and atom": 0.56, "the perfect crystal's states there": 0.57}}, "the methods' range, as % of their mean": 5, "the resistivity over the number of defects for each 100 of all the sites, µΩ·cm": {"r²SCAN": 6.7, "PBEsol": 6.5, "LDA": 6.4}, "each element's rough share of the states at the Fermi level within the atoms' spheres, in r²SCAN, %": {"Mo": 100, "Si": 0}, "the relaxed cells, in PBEsol": {"density, g/cm³": 10.3, "the perfect crystal's density, g/cm³": 10.5, "swelling over the perfect crystal with as many sites, % by volume (unsure by 0.5 points or more)": -0.6, "the largest principal strain of any cell against the perfect crystal, at equal volumes, % (unsure by up to 2 points)": 0.1, "rms move of the atoms from their sites, Å": 0.02, "shortest and typical distance from an atom of the first element to the nearest of the second, Å": {"Si–Si": [2.83, 5.27], "Si–Mo": [2.65, 2.69], "Mo–Mo": [2.65, 2.68]}}, "the first cell": {"vectors, Å": [[-3.113, -6.226, -12.459], [3.113, -12.457, 6.232], [-14.03, -1.56, 4.679]], "atoms, Å": [["Si", -7.8, -10.9, -4.67], ["Si", -9.35, -15.57, 0.0], ["Si", -4.69, -10.9, 1.56], ["Si", -12.46, -6.23, 3.12], ["Si", -9.39, -3.16, 3.15], ["Si", -7.76, -1.52, 1.53], ["Mo", -9.35, -18.71, -3.12], ["Mo", -7.79, -17.14, -4.68], ["Mo", -6.24, -15.57, -6.22], ["Mo", -6.23, -18.67, -3.12], ["Mo", -4.67, -17.12, -4.67], ["Mo", -3.12, -15.57, -6.23], ["Mo", -1.57, -14.01, -7.78], ["Mo", -1.55, -17.13, -4.67], ["Mo", -14.03, -14.01, -4.66], ["Mo", -12.47, -12.46, -6.21], ["Mo", -14.02, -17.13, -1.55], ["Mo", -12.48, -15.58, -3.11], ["Mo", -10.91, -14.02, -4.67], ["Mo", -9.36, -12.46, -6.23], ["Mo", -7.8, -10.89, -7.75], ["Mo", -6.25, -9.34, -9.34], ["Mo", -4.68, -7.79, -10.9], ["Mo", -12.47, -18.7, 0.0], ["Mo", -10.91, -17.13, -1.56], ["Mo", -9.36, -15.59, -3.08], ["Mo", -7.79, -14.0, -4.66], ["Mo", -6.23, -12.47, -6.22], ["Mo", -4.68, -10.9, -7.79], ["Mo", -3.12, -9.34, -9.34], ["Mo", -7.79, -17.14, -1.56], ["Mo", -6.24, -15.57, -3.11], ["Mo", -4.68, -14.01, -4.67], ["Mo", -3.11, -12.46, -6.22], ["Mo", -1.55, -10.9, -7.81], ["Mo", -4.68, -17.13, -1.56], ["Mo", -3.13, -15.56, -3.11], ["Mo", -1.55, -14.01, -4.66], ["Mo", 0.0, -15.57, -3.11], ["Mo", -15.59, -9.34, -6.21], ["Mo", -14.03, -7.79, -7.78], ["Mo", -14.01, -10.9, -4.67], ["Mo", -12.47, -9.33, -6.26], ["Mo", -10.91, -7.79, -7.81], ["Mo", -14.02, -14.02, -1.55], ["Mo", -12.47, -12.46, -3.11], ["Mo", -10.88, -10.9, -4.66], ["Mo", -9.37, -9.34, -6.24], ["Mo", -7.8, -7.78, -7.79], ["Mo", -6.24, -6.22, -9.33], ["Mo", -12.44, -15.58, 0.01], ["Mo", -10.91, -14.01, -1.56], ["Mo", -9.36, -12.46, -3.11], ["Mo", -6.24, -9.34, -6.23], ["Mo", -4.68, -7.79, -7.79], ["Mo", -3.11, -6.23, -9.35], ["Mo", -10.91, -17.14, 1.56], ["Mo", -7.79, -14.01, -1.55], ["Mo", -6.23, -12.47, -3.1], ["Mo", -4.71, -10.89, -4.66], ["Mo", -3.12, -9.35, -6.23], ["Mo", -1.56, -7.78, -7.78], ["Mo", -7.79, -17.13, 1.57], ["Mo", -6.27, -15.58, 0.0], ["Mo", -4.68, -14.02, -1.56], ["Mo", -3.12, -12.45, -3.11], ["Mo", -1.57, -10.89, -4.67], ["Mo", -3.13, -15.57, 0.01], ["Mo", -1.57, -14.01, -1.55], ["Mo", 0.0, -12.45, -3.11], ["Mo", 0.01, -15.57, 0.01], ["Mo", -14.02, -7.79, -4.67], ["Mo", -12.47, -6.2, -6.23], ["Mo", -14.03, -10.91, -1.55], ["Mo", -12.47, -9.35, -3.13], ["Mo", -10.91, -7.78, -4.68], ["Mo", -9.36, -6.23, -6.23], ["Mo", -12.47, -12.45, 0.01], ["Mo", -10.91, -10.9, -1.55], ["Mo", -9.36, -9.33, -3.11], ["Mo", -7.79, -7.82, -4.66], ["Mo", -6.25, -6.23, -6.22], ["Mo", -4.68, -4.67, -7.78], ["Mo", -12.48, -15.57, 3.14], ["Mo", -10.91, -14.01, 1.56], ["Mo", -9.36, -12.49, 0.01], ["Mo", -7.79, -10.9, -1.59], ["Mo", -6.23, -9.34, -3.11], ["Mo", -4.67, -7.78, -4.67], ["Mo", -3.12, -6.24, -6.23], ["Mo", -9.35, -15.57, 3.09], ["Mo", -7.79, -14.01, 1.57], ["Mo", -6.24, -12.46, 0.0], ["Mo", -4.67, -10.9, -1.51], ["Mo", -3.11, -9.34, -3.11], ["Mo", -1.56, -7.78, -4.66], ["Mo", -6.24, -15.57, 3.14], ["Mo", -4.68, -13.98, 1.57], ["Mo", -3.12, -12.46, 0.0], ["Mo", -1.55, -10.9, -1.56], ["Mo", -14.02, -10.9, 1.56], ["Mo", -1.55, -14.02, 1.56], ["Mo", 0.0, -12.45, 0.0], ["Mo", 1.56, -14.01, 1.57], ["Mo", -15.59, -6.23, -3.12], ["Mo", -14.02, -7.79, -1.56], ["Mo", -12.47, -6.24, -3.09], ["Mo", -12.47, -9.34, 0.0], ["Mo", -10.9, -7.78, -1.55], ["Mo", -9.36, -6.22, -3.12], ["Mo", -7.79, -4.67, -4.67], ["Mo", -12.47, -12.44, 3.12], ["Mo", -10.89, -10.9, 1.56], ["Mo", -9.36, -9.36, 0.0], ["Mo", -7.79, -7.79, -1.54], ["Mo", -6.25, -6.22, -3.1], ["Mo", -4.68, -4.67, -4.66], ["Mo", -10.9, -14.01, 4.68], ["Mo", -9.35, -12.45, 3.13], ["Mo", -7.76, -10.89, 1.55], ["Mo", -6.25, -9.33, 0.0], ["Mo", -4.68, -7.78, -1.56], ["Mo", -3.12, -6.23, -3.11], ["Mo", -1.55, -4.67, -4.68], ["Mo", -9.36, -15.57, 6.22], ["Mo", -7.79, -14.01, 4.68], ["Mo", -6.24, -12.46, 3.12], ["Mo", -3.12, -9.33, 0.0], ["Mo", -1.57, -7.8, -1.55], ["Mo", -4.67, -14.01, 4.71], ["Mo", -3.12, -12.47, 3.12], ["Mo", -1.59, -10.9, 1.56], ["Mo", 0.0, -9.34, 0.0], ["Mo", -1.55, -14.01, 4.67], ["Mo", 0.0, -12.46, 3.11], ["Mo", 1.55, -10.9, 1.56], ["Mo", -14.02, -4.67, -1.55], ["Mo", -14.03, -7.79, 1.56], ["Mo", -12.47, -6.22, 0.04], ["Mo", -10.9, -4.66, -1.55], ["Mo", -12.48, -9.31, 3.12], ["Mo", -10.9, -7.79, 1.56], ["Mo", -9.35, -6.24, 0.0], ["Mo", -7.79, -4.67, -1.55], ["Mo", -6.23, -3.12, -3.11], ["Mo", -10.91, -10.9, 4.67], ["Mo", -9.36, -9.33, 3.11], ["Mo", -7.79, -7.77, 1.57], ["Mo", -6.24, -6.22, 0.01], ["Mo", -4.67, -4.67, -1.55], ["Mo", -3.12, -3.11, -3.11], ["Mo", -10.9, -14.02, 7.79], ["Mo", -9.35, -12.46, 6.24], ["Mo", -7.79, -10.9, 4.68], ["Mo", -6.25, -9.34, 3.13], ["Mo", -4.68, -7.82, 1.56], ["Mo", -3.12, -6.22, 0.01], ["Mo", -1.53, -4.68, -1.55], ["Mo", -7.76, -14.02, 7.8], ["Mo", -6.23, -12.45, 6.22], ["Mo", -4.67, -10.89, 4.64], ["Mo", -3.12, -9.34, 3.13], ["Mo", -1.56, -7.77, 1.56], ["Mo", -0.01, -6.23, 0.01], ["Mo", -3.11, -12.44, 6.22], ["Mo", -1.56, -10.89, 4.68], ["Mo", 0.01, -9.34, 3.11], ["Mo", 0.0, -12.46, 6.23], ["Mo", 1.56, -10.9, 4.67], ["Mo", -14.03, -4.67, 1.56], ["Mo", -10.91, -4.68, 1.56], ["Mo", -9.35, -3.11, 0.03], ["Mo", -12.47, -9.34, 6.24], ["Mo", -10.9, -7.79, 4.68], ["Mo", -9.39, -6.2, 3.12], ["Mo", -7.8, -4.64, 1.57], ["Mo", -6.23, -3.11, -0.01], ["Mo", -10.9, -10.9, 7.79], ["Mo", -9.35, -9.35, 6.23], ["Mo", -7.79, -7.79, 4.68], ["Mo", -6.26, -6.22, 3.12], ["Mo", -4.68, -4.69, 1.58], ["Mo", -3.12, -3.12, 0.01], ["Mo", -1.55, -1.55, -1.56], ["Mo", -9.35, -12.47, 9.36], ["Mo", -7.78, -10.91, 7.8], ["Mo", -6.24, -9.34, 6.25], ["Mo", -4.68, -7.77, 4.68], ["Mo", -3.13, -6.23, 3.12], ["Mo", -1.57, -4.67, 1.56], ["Mo", -0.01, -3.11, 0.0], ["Mo", -1.57, -7.79, 4.67], ["Mo", -0.01, -6.23, 3.12], ["Mo", -12.44, -3.15, 3.12], ["Mo", -12.48, -6.23, 6.2], ["Mo", -10.92, -4.68, 4.7], ["Mo", -7.8, -4.69, 4.69], ["Mo", -6.27, -3.11, 3.11], ["Mo", -4.7, -1.56, 1.55], ["Mo", -14.03, -1.56, 4.68]]}, "run_times": ["relaxations with the learned potential PET-MAD, and not DFT, 4 runs (200 atoms): 20 to 41 s each on 4 vCPUs (AMD EPYC).", "PBEsol relaxation, in VASP, 8 runs (200 atoms): 289 to 3,202 s each on 32 vCPUs (AMD EPYC, Intel Xeon).", "r²SCAN single point with optical matrix elements, in VASP, 6 runs (200 atoms): 2,077 to 2,708 s each on 32 vCPUs (AMD EPYC, Intel Xeon).", "PBEsol single point with optical matrix elements, in VASP, 6 runs (200 atoms): 1,168 to 2,184 s each on 32 vCPUs (AMD EPYC, Intel Xeon).", "LDA single point with optical matrix elements, in VASP, 6 runs (200 atoms): 1,130 to 2,623 s each on 32 vCPUs (AMD EPYC)."]}